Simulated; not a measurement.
{"material": "MoAl₅ on InGaP₂(001)", "family": "metallic compounds on III–V and II–VI semiconductors", "design": {"semiconductor": "InGaP2", "face": "(001)", "contact": "MoAl5"}, "name": "MoAl₅ on InGaP₂(001)", "semiconductor": "InGaP2", "semiconductor_face": "(001)", "contact": "MoAl5", "contact_structure": "relaxed from COD 1522874", "contact_space_group": "P6_322", "spin": "none, so any magnetic order is left out", "terminating_element": null, "segregated_element": null, "method": "Periodic cells of alternating semiconductor and contact, each with two interfaces and its own orientation of the contact, which takes the strain. The learned potential PET-MAD chose each cell's endings and arrangement. Our DFT code then relaxed all but the semiconductor's middle in r²SCAN (with that build's own PAW datasets, at 480 eV). That build's own runs of the bulk crystals set its energies and levels against tables of the crystals' lattices, energies of formation and HSE06 band edges. Those tables and the comparison with measurements were made beforehand, with older builds of our DFT code. A barrier joins r²SCAN's Fermi level to the bulk's HSE06 band edges through the electrostatic potential in that middle, with spin–orbit coupling in the valence edge. It and the interface energy are means of the cell's two interfaces. The interface energy is against the bulk semiconductor and the strained contact, whose strain energy is the learned potential's, at the chemical potentials given, which are in the middle of any range that is left free, and against the pure element for any added atoms. That with no reservoir has each cell at the potentials that favour it least, of those that the two crystals allow with the difference between the two mixed elements held as given. A relaxation has settled once its forces are under 0.12 eV/Å and the next step promises under 0.03 eV, or once they are under 0.35 eV/Å and two steps have gained under 0.03 eV.", "check_against_measurements": {"summary": "This method failed its comparison with measurements on such contacts. Against 47 published barriers of cleanly laid contacts on III–V crystals, nearly all pure metals and two on an antimony-covered face, it was 0.30 eV off (root mean square), and 0.19 eV too low on average. The difference between two contacts on one crystal was 0.22 eV off, which is worse than the 0.17 eV of predicting none, though the difference between two semiconductors under one metal did beat that. These compounds, the ordered alloys and interface energies are unchecked. So these values are this method's, and aren't known to be a real contact's.", "properties": {}}, "notes": ["every interface is clean and at 0 K; the search lets the outer 3 to 4 Å of each crystal mix, which for a reactive metal can take up most or all of the contact, as that may be only 11 Å thick", "the search is short and can miss the lowest arrangement, and the barriers have no image lowering or band bending", "the k-mesh is shifted to leave out the zone's centre, so states at a band's very edge aren't sampled; a negative barrier means that the Fermi level lies in the band, and its size is rough", "VASP supplied the band edges' small steps from the k-mesh to the true extrema, and the spin–orbit shift", "the two mixed elements' chemical potentials differ as the energies of formation of InP and GaP do, or as nearly as the contact allows", "InGaP₂ is an ordered crystal, which stands for the alloy with equal parts"], "caution": "Some of these results are doubtful; see the notes after them.", "electron_barrier_eV": 0.61, "hole_barrier_eV": 1.13, "hse06_band_gap_eV": 1.73, "interface_energy_J_per_m2": 0.8, "interface_energy_with_no_reservoir_J_per_m2": 1.09, "values_are": "means over the cells", "cells_without_a_result": 0, "barrier_standard_error_eV": 0.15, "barrier_standard_error_is": "from the difference between a cell's two interfaces", "chemical_potentials_against_the_elements_eV": {"In": -0.35, "Ga": -0.64, "P": -0.35, "Mo": -0.8, "Al": -0.16}, "cells": [{"contact_face": "(0001)", "contact_strains_percent": [-1.4, -5.2], "area_angstrom2": 96.1, "formula": "Al79Ga24In24Mo15P56", "electron_barrier_eV": 0.61, "hole_barrier_eV": 1.13, "interface_energy_J_per_m2": 0.8, "rough_electron_barriers_at_the_semiconductors_upper_and_lower_faces_from_the_field_in_its_middle_eV": [0.76, 0.46], "k_mesh": [4, 2, 1], "largest_force_eV_per_angstrom": 0.043, "relaxation_settled": true, "thickest_mixed_layer_angstrom": 1.6, "contact_atoms": 94, "contact_atoms_over_3.6_angstrom_from_the_semiconductors": 58, "structure_from_the_learned_potential": {"lattice_angstrom": [[-8.004, -0.0, 0.0], [-4.002, -12.006, 0.0], [3.979, 0.498, 39.438]], "species": ["Mo", "Mo", "Mo", "Mo", "Al", "Al", "Al", "Al", "Al", "Al", "Al", "Al", "Mo", "Al", "Al", "P", "P", "Al", "Al", "Al", "Al", "Al", "Al", "Al", "Al", "Al", "Al", "P", "P", "P", "P", "P", "In", "In", "In", "In", "In", "In", "P", "P", "P", "P", "P", "P", "Ga", "Ga", "Ga", "Ga", "Ga", "Ga", "P", "P", "P", "P", "P", "P", "In", "In", "In", "In", "In", "In", "P", "P", "P", "P", "P", "P", "Ga", "Ga", "Ga", "Ga", "Ga", "Ga", "P", "P", "P", "P", "P", "P", "In", "In", "In", "In", "In", "In", "P", "P", "P", "P", "P", "P", "Ga", "Ga", "Ga", "Ga", "Ga", "Ga", "P", "P", "P", "P", "P", "P", "In", "In", "In", "In", "In", "In", "P", "P", "P", "P", "P", "P", "Ga", "Ga", "Ga", "Ga", "Ga", "Ga", "P", "P", "P", "P", "P", "P", "Al", "Al", "Al", "Al", "Al", "Al", "Al", "Al", "Al", "P", "Al", "Al", "Al", "Al", "Al", "Al", "Al", "Al", "Al", "Mo", "Al", "Mo", "Mo", "Mo", "Mo", "Al", "Al", "Al", "Al", "Al", "Al", "Al", "Al", "Al", "Al", "Al", "Al", "Al", "Al", "Al", "Al", "Al", "Al", "Al", "Al", "Al", "Al", "Al", "Al", "Al", "Mo", "Mo", "Mo", "Mo", "Mo", "Al", "Al", "Al", "Al", "Al", "Al", "Al", "Al", "Al", "Al", "Al", "Al", "Al", "Al", "Al"], "cartesian_positions_angstrom": [[-7.964, -3.416, -15.478], [-7.974, -8.177, -15.446], [-3.923, -10.574, -15.312], [-3.97, -5.728, -15.31], [-5.33, -3.416, -15.282], [-1.272, -0.966, -15.275], [-6.627, -0.942, -15.215], [-2.586, -3.41, -15.23], [-9.295, -5.756, -15.181], [-9.29, -10.544, -15.09], [-5.305, -8.151, -15.104], [-10.601, -8.106, -15.121], [-3.958, -0.996, -15.058], [-6.548, -10.602, -15.06], [-6.643, -5.797, -15.07], [-7.955, -2.125, -13.428], [-7.573, -9.299, -13.273], [-3.885, -9.317, -13.038], [-3.922, -4.303, -13.016], [-8.415, -7.11, -13.002], [-5.494, -1.811, -12.979], [-2.425, -1.786, -12.98], [-4.144, -6.825, -12.974], [-7.947, -4.455, -12.882], [-4.046, -11.822, -12.854], [-7.988, -11.566, -12.756], [-6.021, -8.208, -11.839], [-10.262, -7.881, -11.646], [-5.886, -3.917, -11.606], [-1.995, -3.953, -11.573], [-10.021, -11.928, -11.418], [-6.014, -11.988, -11.378], [-5.956, -6.134, -10.091], [-9.986, -9.846, -9.888], [-2.116, -5.957, -9.883], [-5.998, -1.987, -9.837], [-1.992, -2.018, -9.81], [-5.927, -9.85, -9.801], [-7.983, -5.992, -8.471], [-4.087, -5.998, -8.331], [-7.984, -9.983, -8.335], [-7.99, -2.02, -8.305], [-4.004, -2.01, -8.299], [-3.946, -10.007, -8.282], [-7.998, -7.962, -7.059], [-8.005, -4.055, -7.05], [-3.995, -7.986, -6.998], [-4.025, -4.02, -7.002], [-8.002, -11.984, -7.022], [0.028, -0.002, -6.998], [-9.985, -7.99, -5.728], [-2.0, -4.013, -5.737], [-6.011, -7.997, -5.729], [-6.025, -4.01, -5.72], [-9.985, -12.012, -5.711], [-5.994, -12.004, -5.732], [-10.005, -10.005, -4.164], [-2.001, -6.003, -4.164], [-6.003, -10.005, -4.164], [-6.003, -6.003, -4.164], [-6.003, -2.001, -4.164], [-2.001, -2.001, -4.164], [-8.004, -10.005, -2.616], [-8.004, -6.003, -2.616], [-4.002, -10.005, -2.616], [-4.002, -6.003, -2.616], [-4.002, -2.001, -2.616], [-8.004, -2.001, -2.616], [-8.004, -8.004, -1.308], [-8.004, -4.002, -1.308], [-4.002, -8.004, -1.308], [-4.002, -4.002, -1.308], [-8.004, -12.006, -1.308], [0.0, 0.0, -1.308], [-10.005, -8.004, -0.0], [-2.001, -4.002, -0.0], [-6.003, -8.004, -0.0], [-6.003, -4.002, -0.0], [-10.005, -12.006, -0.0], [-6.003, -12.006, -0.0], [-10.005, -10.005, 1.549], [-2.001, -6.003, 1.549], [-6.003, -10.005, 1.549], [-6.003, -6.003, 1.549], [-6.003, -2.001, 1.549], [-2.001, -2.001, 1.549], [-8.004, -10.005, 3.098], [-8.004, -6.003, 3.098], [-4.002, -10.005, 3.098], [-4.002, -6.003, 3.098], [-4.002, -2.001, 3.098], [-8.004, -2.001, 3.098], [-8.004, -8.004, 4.406], [-8.004, -4.002, 4.406], [-4.002, -8.004, 4.406], [-4.002, -4.002, 4.406], [-8.004, -12.006, 4.406], [0.0, 0.0, 4.406], [-10.006, -8.033, 5.714], [-2.0, -4.011, 5.72], [-6.0, -8.033, 5.714], [-6.003, -4.011, 5.721], [-10.006, -11.984, 5.715], [-6.001, -11.982, 5.714], [-2.019, -1.981, 7.23], [-5.986, -1.984, 7.234], [-9.987, -6.034, 7.242], [-6.026, -6.034, 7.243], [-10.03, -10.006, 7.305], [-5.983, -10.004, 7.306], [-4.004, -6.106, 8.766], [-8.006, -1.918, 8.752], [-4.0, -2.033, 8.797], [-8.008, -10.005, 8.834], [-8.008, -5.996, 8.812], [-4.003, -10.015, 8.945], [-4.006, -4.117, 10.02], [-8.008, -3.898, 10.014], [-4.001, -0.02, 10.1], [-8.008, -7.998, 10.147], [-8.006, -0.044, 10.202], [-4.015, -7.987, 10.217], [-6.008, -4.023, 11.271], [-2.001, -4.039, 11.28], [-2.094, -0.103, 11.588], [-5.902, -0.089, 11.597], [-6.072, -7.962, 11.646], [-9.947, -7.951, 11.669], [-6.596, -5.749, 12.803], [-5.512, -2.281, 12.816], [-2.465, -2.293, 12.824], [-9.358, -5.74, 12.822], [-6.605, -10.067, 12.887], [-9.377, -10.056, 12.892], [-4.008, -11.471, 13.154], [-4.004, -8.914, 13.204], [-3.984, -6.345, 13.158], [-7.994, -1.887, 13.413], [-6.635, -7.723, 14.963], [-2.652, -0.424, 15.02], [-9.346, -7.714, 15.005], [-5.33, -0.43, 15.061], [-2.671, -5.217, 15.073], [-5.298, -5.219, 15.076], [-6.658, -2.919, 15.131], [-10.673, -10.094, 15.216], [-1.32, -2.902, 15.171], [-3.988, -2.775, 15.162], [-5.321, -10.09, 15.246], [-7.984, -5.364, 15.173], [-7.993, -10.078, 15.225], [-3.996, -7.7, 15.478], [-8.0, -0.45, 15.517], [-2.648, -3.705, 17.409], [-6.626, -1.34, 17.481], [-6.629, -10.932, 17.446], [-10.616, -8.527, 17.505], [-6.601, -6.156, 17.33], [-5.315, -3.703, 17.412], [-1.344, -1.308, 17.511], [-9.334, -10.926, 17.444], [-5.355, -8.521, 17.523], [-9.35, -6.132, 17.35], [-7.985, -3.72, 17.412], [-3.985, -1.276, 17.387], [-3.98, -10.852, 17.566], [-7.99, -8.492, 17.404], [-3.971, -6.078, 17.484], [-5.325, -5.284, 19.657], [-1.3, -2.898, 19.684], [-5.304, -0.468, 19.681], [-5.323, -10.084, 19.748], [-9.297, -7.678, 19.69], [-3.975, -2.875, 19.654], [-7.973, -0.485, 19.76], [-7.972, -10.06, 19.707], [-3.974, -7.685, 19.711], [-7.971, -5.304, 19.655], [-6.652, -2.888, 19.687], [-2.643, -0.48, 19.728], [-10.634, -10.091, 19.755], [-6.647, -7.682, 19.707], [-2.636, -5.283, 19.664], [-3.984, -4.523, 21.882], [-7.99, -2.065, 21.976], [-7.975, -11.653, 21.931], [-3.97, -9.282, 21.969], [-7.989, -6.871, 21.968], [-5.317, -2.068, 21.881], [-5.302, -11.649, 22.01], [-9.332, -9.245, 22.002], [-5.346, -6.842, 21.902], [-9.336, -4.47, 21.925], [-6.637, -4.454, 21.929], [-2.644, -2.054, 21.901], [-10.647, -11.663, 22.0], [-6.619, -9.218, 22.0], [-2.616, -6.851, 21.925]]}, "structure_relaxed_in_r2scan": {"lattice_angstrom": [[-8.004, 0.0, 0.0], [-4.002, -12.006, 0.0], [4.0, 0.513, 39.495]], "species": ["Mo", "Mo", "Mo", "Mo", "Al", "Al", "Al", "Al", "Al", "Al", "Al", "Al", "Mo", "Al", "Al", "P", "P", "Al", "Al", "Al", "Al", "Al", "Al", "Al", "Al", "Al", "Al", "P", "P", "P", "P", "P", "In", "In", "In", "In", "In", "In", "P", "P", "P", "P", "P", "P", "Ga", "Ga", "Ga", "Ga", "Ga", "Ga", "P", "P", "P", "P", "P", "P", "In", "In", "In", "In", "In", "In", "P", "P", "P", "P", "P", "P", "Ga", "Ga", "Ga", "Ga", "Ga", "Ga", "P", "P", "P", "P", "P", "P", "In", "In", "In", "In", "In", "In", "P", "P", "P", "P", "P", "P", "Ga", "Ga", "Ga", "Ga", "Ga", "Ga", "P", "P", "P", "P", "P", "P", "In", "In", "In", "In", "In", "In", "P", "P", "P", "P", "P", "P", "Ga", "Ga", "Ga", "Ga", "Ga", "Ga", "P", "P", "P", "P", "P", "P", "Al", "Al", "Al", "Al", "Al", "Al", "Al", "Al", "Al", "P", "Al", "Al", "Al", "Al", "Al", "Al", "Al", "Al", "Al", "Mo", "Al", "Mo", "Mo", "Mo", "Mo", "Al", "Al", "Al", "Al", "Al", "Al", "Al", "Al", "Al", "Al", "Al", "Al", "Al", "Al", "Al", "Al", "Al", "Al", "Al", "Al", "Al", "Al", "Al", "Al", "Al", "Mo", "Mo", "Mo", "Mo", "Mo", "Al", "Al", "Al", "Al", "Al", "Al", "Al", "Al", "Al", "Al", "Al", "Al", "Al", "Al", "Al"], "cartesian_positions_angstrom": [[-7.979, -3.452, -15.482], [-7.999, -8.207, -15.429], [-3.949, -10.615, -15.33], [-3.982, -5.747, -15.328], [-5.343, -3.451, -15.318], [-1.301, -0.992, -15.314], [-6.661, -0.971, -15.245], [-2.602, -3.45, -15.254], [-9.296, -5.8, -15.258], [-9.307, -10.593, -15.123], [-5.302, -8.159, -15.214], [-10.63, -8.124, -15.14], [-3.985, -1.046, -15.054], [-6.561, -10.608, -15.047], [-6.674, -5.832, -15.098], [-8.006, -2.151, -13.458], [-7.641, -9.36, -13.251], [-3.957, -9.352, -13.091], [-3.859, -4.322, -13.02], [-8.447, -7.137, -13.006], [-5.568, -1.8, -12.987], [-2.416, -1.761, -12.996], [-4.147, -6.848, -12.972], [-7.91, -4.478, -12.883], [-4.04, -11.865, -12.848], [-8.025, -11.596, -12.726], [-6.074, -8.22, -11.876], [-10.311, -7.862, -11.631], [-5.825, -3.859, -11.647], [-1.958, -3.978, -11.55], [-10.047, -11.935, -11.366], [-6.027, -11.983, -11.352], [-5.918, -6.177, -10.112], [-10.01, -9.823, -9.898], [-2.073, -5.97, -9.86], [-5.976, -1.995, -9.827], [-1.995, -2.026, -9.83], [-5.932, -9.826, -9.811], [-7.942, -5.989, -8.459], [-4.067, -5.987, -8.329], [-7.999, -9.969, -8.346], [-7.988, -2.025, -8.317], [-3.988, -2.001, -8.292], [-3.954, -10.0, -8.279], [-7.988, -7.963, -7.06], [-7.991, -4.046, -7.049], [-3.99, -7.985, -7.001], [-4.012, -4.01, -6.999], [-8.007, -11.973, -7.027], [0.024, -0.006, -7.009], [-9.981, -7.988, -5.724], [-1.989, -4.011, -5.728], [-6.004, -7.997, -5.72], [-6.013, -4.005, -5.712], [-9.992, -12.011, -5.707], [-5.997, -12.001, -5.728], [-10.005, -10.005, -4.164], [-2.001, -6.003, -4.164], [-6.003, -10.005, -4.164], [-6.003, -6.003, -4.164], [-6.003, -2.001, -4.164], [-2.001, -2.001, -4.164], [-8.004, -10.005, -2.616], [-8.004, -6.003, -2.616], [-4.002, -10.005, -2.616], [-4.002, -6.003, -2.616], [-4.002, -2.001, -2.616], [-8.004, -2.001, -2.616], [-8.004, -8.004, -1.308], [-8.004, -4.002, -1.308], [-4.002, -8.004, -1.308], [-4.002, -4.002, -1.308], [-8.004, -12.006, -1.308], [0.0, 0.0, -1.308], [-10.005, -8.004, 0.0], [-2.001, -4.002, 0.0], [-6.003, -8.004, 0.0], [-6.003, -4.002, 0.0], [-10.005, -12.006, 0.0], [-6.003, -12.006, 0.0], [-10.005, -10.005, 1.549], [-2.001, -6.003, 1.549], [-6.003, -10.005, 1.549], [-6.003, -6.003, 1.549], [-6.003, -2.001, 1.549], [-2.001, -2.001, 1.549], [-8.004, -10.005, 3.098], [-8.004, -6.003, 3.098], [-4.002, -10.005, 3.098], [-4.002, -6.003, 3.098], [-4.002, -2.001, 3.098], [-8.004, -2.001, 3.098], [-8.004, -8.004, 4.406], [-8.004, -4.002, 4.406], [-4.002, -8.004, 4.406], [-4.002, -4.002, 4.406], [-8.004, -12.006, 4.406], [0.0, 0.0, 4.406], [-10.009, -8.034, 5.709], [-2.003, -4.01, 5.709], [-6.001, -8.033, 5.709], [-6.004, -4.01, 5.71], [-10.006, -11.984, 5.708], [-6.004, -11.976, 5.706], [-2.029, -1.98, 7.222], [-5.988, -1.986, 7.232], [-9.999, -6.033, 7.241], [-6.026, -6.032, 7.242], [-10.034, -10.01, 7.309], [-5.983, -10.004, 7.315], [-4.012, -6.102, 8.762], [-8.016, -1.905, 8.725], [-4.004, -2.052, 8.78], [-8.012, -10.002, 8.83], [-8.014, -5.978, 8.786], [-4.004, -10.015, 8.945], [-4.014, -4.124, 10.034], [-8.023, -3.883, 9.988], [-4.002, -0.04, 10.076], [-8.02, -7.97, 10.116], [-8.007, -0.053, 10.214], [-4.031, -7.983, 10.222], [-6.039, -4.0, 11.252], [-1.995, -4.042, 11.28], [-2.109, -0.109, 11.56], [-5.893, -0.086, 11.56], [-6.111, -7.955, 11.606], [-9.942, -7.926, 11.634], [-6.545, -5.74, 12.802], [-5.548, -2.252, 12.795], [-2.441, -2.28, 12.816], [-9.359, -5.747, 12.836], [-6.569, -10.07, 12.924], [-9.443, -10.054, 12.915], [-4.018, -11.428, 13.201], [-4.016, -8.904, 13.235], [-3.986, -6.264, 13.209], [-7.996, -1.868, 13.427], [-6.662, -7.742, 15.016], [-2.664, -0.4, 15.076], [-9.357, -7.722, 15.094], [-5.344, -0.42, 15.147], [-2.648, -5.21, 15.116], [-5.315, -5.215, 15.131], [-6.652, -2.912, 15.136], [-10.689, -10.091, 15.226], [-1.321, -2.887, 15.178], [-3.98, -2.752, 15.172], [-5.32, -10.079, 15.274], [-7.978, -5.36, 15.213], [-7.999, -10.071, 15.278], [-4.01, -7.674, 15.495], [-8.013, -0.456, 15.546], [-2.633, -3.724, 17.436], [-6.62, -1.349, 17.487], [-6.614, -10.957, 17.458], [-10.612, -8.53, 17.503], [-6.576, -6.178, 17.342], [-5.296, -3.714, 17.44], [-1.337, -1.33, 17.524], [-9.339, -10.928, 17.461], [-5.334, -8.53, 17.536], [-9.333, -6.137, 17.383], [-7.971, -3.712, 17.418], [-3.98, -1.295, 17.436], [-3.985, -10.879, 17.598], [-7.975, -8.511, 17.458], [-3.958, -6.099, 17.535], [-5.312, -5.289, 19.695], [-1.277, -2.913, 19.711], [-5.293, -0.466, 19.701], [-5.312, -10.092, 19.767], [-9.285, -7.685, 19.716], [-3.953, -2.886, 19.692], [-7.962, -0.494, 19.793], [-7.956, -10.07, 19.74], [-3.953, -7.696, 19.745], [-7.959, -5.301, 19.677], [-6.627, -2.89, 19.724], [-2.628, -0.485, 19.756], [-10.614, -10.09, 19.782], [-6.626, -7.682, 19.749], [-2.611, -5.289, 19.733], [-3.983, -4.516, 21.92], [-7.967, -2.058, 22.014], [-7.979, -11.65, 21.964], [-3.961, -9.286, 22.005], [-7.973, -6.867, 21.99], [-5.297, -2.063, 21.917], [-5.297, -11.666, 22.046], [-9.321, -9.253, 22.03], [-5.319, -6.851, 21.949], [-9.333, -4.468, 21.981], [-6.621, -4.448, 21.968], [-2.635, -2.05, 21.951], [-10.653, -11.664, 22.034], [-6.598, -9.218, 22.059], [-2.615, -6.858, 21.979]]}}], "notes_on_the_results": {"notes": ["in cell 1 the two interfaces together are rich in the semiconductor's anions, as the search could choose among a face's endings and add atoms; a real contact with fewer to draw on could have another barrier", "in its cell the two crystals have mixed, so the interface isn't abrupt: the barrier there is that of the mixed layer found, and not of the contact's own crystal and face, and the interface energy includes the heat of that reaction, as far as this thin cell and short search let it go", "the search could add or remove atoms at the chemical potentials given, as if from a reservoir, and the interface energy includes what that gained; had the two crystals been their only source, with pure elements left over or the alloy's proportions shifted, the same cells would give 1.09 J/m², or less if those elements reacted in turn", "along (001) this ordered alloy is a stack of pure planes, and the search tried only three of each face's four endings, so which parent compound's layer meets the contact, and a surplus of up to a plane, may come from that limit or from only a slight preference"]}, "run_times": ["structure search with the learned potential PET-MAD (198 atoms): 1,611 s on 16 vCPUs (AMD EPYC).", "r²SCAN relaxation of a contact's cell in our DFT code (198 atoms): 295 s on 16 vCPUs (Intel Xeon).", "r²SCAN single point of a contact's cell in our DFT code (198 atoms): 92 s on 32 vCPUs (AMD EPYC).", "r²SCAN single point of the bulk semiconductor in our DFT code (4 atoms): 4 s on 16 vCPUs (AMD EPYC).", "r²SCAN single points of the bulk references in our DFT code, 5 runs (1 to 12 atoms): 4 to 27 s each on 8 vCPUs (AMD EPYC, Intel Xeon).", "r²SCAN single points of the bulk references in our DFT code, 2 runs (1 atoms): 5 to 8 s each on 16 vCPUs (AMD EPYC, Intel Xeon)."]}